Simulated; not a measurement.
{"formula": "SiS2", "space_group": "I-42d", "property": "point defect", "of": {"defect": "Si on S's site"}, "method": {"name": "HSE06 supercell at one k-point, with the atoms held where r²SCAN left them after a search in PBEsol, and corrected for its size", "program": "VASP 6.6.1, with our DFT code for the band gap and the permittivities, and pydefect 0.10.1 for the correction", "known_error": "This sort of defect wasn't checked systematically, but donors' levels deeper than 0.1 eV were 0.3 eV from measured ones on average, and anion vacancies' 0.5 eV."}, "notes": ["Charges from +4 to −2 were calculated, in a supercell of 48 atoms whose images lie 11.1 Å apart. There, at one mean-value k-point, away from Γ, VASP relaxed 20 defect structures with PBEsol, and then, with r²SCAN, the best at each charge that the defect held. A relaxation stops, often at its first step in the second functional, once it is predicted to gain under 4 meV more in the first or 8 meV in the second, and that gain is counted. One that runs out of steps may have up to 50 meV left. The size correction (after Kumagai and Oba) uses a static permittivity of 6.7 to 7.7 by axis.", "The remaining notes are on the crystal's structure and ground state.", "The measured crystal that matches it was made under high pressure, and may be only metastable at normal pressure.", "A real form can lie above another if it is made at high pressure or temperature. DFT can also misrank two forms, as r²SCAN puts rutile above anatase, and hcp Co above bcc.", "The gap in r²SCAN is typically 20 to 30% too narrow, by our tests."], "caution": "Some of these results are doubtful; see the notes after them.", "values": {"host_band_gap_eV": 4.2, "stable_charges": [4, 2, 1, 0, -1, -2], "further_charges_may_be_stable": true, "transition_levels": [{"charges": "+4/+2", "above_valence_band_eV": 0.45, "below_conduction_band_eV": 3.75}, {"charges": "+2/+1", "above_valence_band_eV": 1.1, "below_conduction_band_eV": 3.1}, {"charges": "+1/0", "above_valence_band_eV": 1.47, "below_conduction_band_eV": 2.73}, {"charges": "0/-1", "above_valence_band_eV": 2.67, "below_conduction_band_eV": 1.53}, {"charges": "-1/-2", "above_valence_band_eV": 4.07, "below_conduction_band_eV": 0.14}]}, "structure": {"cell": {"a": 5.553, "c": 8.7}, "sites": [["Si", "4a", 0, 0, 0], ["S", "8d", 0.2177, 0.25, 0.125]], "relaxed_in": "r²SCAN", "starting_structure": "a measured one from the Crystallography Open Database"}, "ground_state": {"method": "r²SCAN", "program": "our DFT code", "energy_above_hull_meV_per_atom": 22, "magnetic_order": "none"}, "notes_on_the_results": {"notes": ["VASP then ran HSE06 on seven of the defect's structures and on the perfect cell, with the atoms held. Those are the states that were stable in r²SCAN or might become so, and the hybrid hasn't tested any other charge. The valence-band top is the perfect cell's highest level, moved by r²SCAN's step from its k-point to the true top, and the gap of 4.2 eV is HSE06's by our DFT code.", "As the Fermi level rises through the gap, the defect's charge goes from +4 to +2, then +1, then 0, then −1, then −2. (+4/+2) lies 0.45 eV above the valence-band top and 3.75 eV below the conduction-band bottom. It takes more than one electron at once (negative U), and there the charge +3 lies 0.60 eV higher. (+2/+1) lies 1.10 eV above the valence-band top and 3.10 eV below the conduction-band bottom. (+1/0) lies 1.47 eV above the valence-band top and 2.73 eV below the conduction-band bottom. (0/−1) lies 2.67 eV above the valence-band top and 1.53 eV below the conduction-band bottom. (−1/−2) lies 4.07 eV above the valence-band top and 0.14 eV below the conduction-band bottom.", "Counting from the valence-band top, the study from r²SCAN's energies, in the same gap, has (+4/+2) at 0.46 eV; (+2/+1) at 0.99 eV; (+1/0) at 1.55 eV; (0/−1) at 2.60 eV; (−1/−2) at 4.02 eV.", "At a charge of −2, it has 2 Si at 2.21 Å, where S had 2 Si at 2.14 Å, and lies 0.4 Å off the site. At a charge of −1, with one unpaired electron and 68% of the atoms' spin on one Si, it has 2 Si at 2.29 Å, where S had 2 Si at 2.14 Å, and lies 0.4 Å off the site. At a charge of 0, it has 2 Si at 2.37 to 2.44 Å, where S had 2 Si at 2.14 Å, and lies 0.7 Å off the site. At a charge of +1, with one unpaired electron and 62% of the atoms' spin on one Si, it has 2 Si at 2.36 to 2.50 Å and 1 S at 2.42 Å, where S had 2 Si at 2.14 Å, and lies 0.6 Å off the site, and one S atom has moved 0.9 Å towards the defect's site. At a charge of +2, it has 4 S at 2.37 to 2.81 Å, where S had 2 Si at 2.14 Å (of which 2 Si are now 3.21 to 3.75 Å away), and lies 2.0 Å off the site, and 2 S atoms have moved 0.6 to 0.7 Å towards the defect's site.", "That near the conduction-band bottom, and at so high a charge, (−1/−2) may not lie in the gap at all, given the error of the correction for the cell's size.", "No charge more positive than +4 was calculated, though it may reach one, so a level may be missing. At a charge of +2 it has moved so far that it is really an interstitial beside a vacancy. Only the nearest neighbours are listed, so longer bonds may be left out.", "HSE06 often makes so wide a gap too narrow, by a few tenths of an eV or, in the widest, by over 2 eV, so levels may lie further from one edge or both than is given, and one just inside the true gap may be missed.", "The remaining notes are on the crystal's structure and ground state.", "The crystal lies 22 meV per atom above another structure of this formula, one built by analogy with a form of GeS₂, in space group P2_1/c, whose strongest bonds, judged by their lengths, form layers."]}, "run_times": {"this_property": ["Our DFT code, r²SCAN single point (6 atoms, 75 k-points): 5 s on 4 vCPUs (AMD EPYC).", "Our DFT code, HSE06 single point with band energies (6 atoms, 75 k-points, bands at 2 k-points): 17 s on 16 vCPUs (AMD EPYC).", "Our DFT code, r²SCAN single point with band energies (6 atoms, 128 k-points, bands at 4 k-points): 5 s on 4 vCPUs (AMD EPYC).", "Our DFT code, r²SCAN DFPT Γ-point phonons, permittivity and Born charges with their ground state (6 atoms, 75 k-points, further k-points of its own for the field's response): 19 s on 4 vCPUs (AMD EPYC).", "pydefect, finite-size charge corrections, 28 runs: 2 to 3 s each on 4 vCPUs, summing to 60 s.", "Its runs, timed or not, include those on the perfect crystal, and the semilocal search for the defect's structures."]}}